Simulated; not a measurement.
{"formula": "YCo3Al2", "space_group": "P6/mmm", "property": "electric field gradients and quadrupole couplings", "method": {"name": "r²SCAN", "program": "dft", "known_error": "In our tests on 74 crystals, none a known magnet or with a U, 83 quadrupole couplings lay typically 10% from the measured ones, but small ones can be far off, and in four salts with nearly degenerate d orbitals Fe's Mössbauer splittings were mostly 1.6 to 3 times too large."}, "notes": ["The gradients are for atoms at rest. Vzz is the tensor's principal value of largest size. A coupling is the size of eQVzz/h, for the isotope's tabulated quadrupole moment Q (Stone, IAEA, INDC(NDS)-0833, 2021). A site's number counts its element's sites in the structure's order.", "The gradients are those of the magnetic state, whose order, uneven filling of the orbitals or slight distortion can give a site a gradient or an asymmetry that the structure's symmetry forbids. Where it makes a site's atoms differ, the largest is given. An NQR line leaves out the hyperfine field of that order, which would split it.", "The remaining notes are on the crystal's structure and ground state.", "r²SCAN puts the magnetic metals Cr, Fe and Co too low in energy beside many of their compounds, so one that has been made can seem unstable, most of all where that element is among its competing phases.", "r²SCAN can give a metal moments that are too large, or that the real one lacks, and can choose the wrong order."], "caution": "Some of these results are doubtful; see the notes after them.", "structure": {"cell": {"a": 8.797, "c": 3.998}, "sites": [["Y", "1a", 0, 0, 0], ["Y", "2d", "1/3", "2/3", 0.5], ["Co", "3f", 0.5, 0, 0], ["Co", "6l", 0.1861, 0.3722, 0], ["Al", "6k", 0.3089, 0, 0.5]], "relaxed_in": "r²SCAN", "starting_structure": "a guess, made by putting other elements into another crystal's structure, and relaxing or resizing it with learned potentials"}, "values": {"sites": {"Y1": {"Vzz_1e21_V_per_m2": 12.7, "asymmetry": 0.0}, "Y2": {"Vzz_1e21_V_per_m2": -2.75, "asymmetry": 0.0}, "Co1": {"Vzz_1e21_V_per_m2": 2.39, "asymmetry": 0.01, "isotope": "59Co", "quadrupole_coupling_size_MHz": 24.2, "highest_NQR_line_MHz": 5.2}, "Co2": {"Vzz_1e21_V_per_m2": -0.57, "asymmetry": 0.56, "isotope": "59Co", "quadrupole_coupling_size_MHz": 5.83, "highest_NQR_line_MHz": 1.21}, "Al": {"Vzz_1e21_V_per_m2": 3.25, "asymmetry": 0.86, "Vzz_axis": "at right angles to c", "isotope": "27Al", "quadrupole_coupling_size_MHz": 11.5, "highest_NQR_line_MHz": 3.12}}}, "ground_state": {"method": "r²SCAN", "program": "dft", "energy_above_hull_meV_per_atom": 50, "magnetic_order": "antiferromagnetic"}, "notes_on_the_results": {"notes": ["By Löwdin's projections, Al's p orbital along the axis of Vzz holds 0.76 electrons, and the two across it 0.90 each on average. These counts move charge from anions to cations, so they compare only between sites with like neighbours, and to about 0.03 electron. In our tests an imbalance of under 0.2 electron followed the gradient poorly.", "At Y1, Y2, Co1 and Co2, a coarser mesh of k-points may change the gradient by up to a quarter, or by 0.04 × 10²¹ V/m² where it is small.", "Where the asymmetry is near 1, Vzz's sign and axis say little."]}, "run_times": {"this_property": ["r²SCAN single point with electric field gradients, 2 runs (36 atoms, spin-polarised): 49 s (252 k-points) and 72 s (150 k-points) on 16 vCPUs (Intel Xeon).", "r²SCAN single point (36 atoms, 252 k-points, spin-polarised): 40 s on 16 vCPUs (AMD EPYC).", "Together these used 43 vCPU-minutes."]}}